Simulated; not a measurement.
{"formula": "La3Ni2As2N3", "space_group": "I4/mmm", "property": "surface energy and work function", "of": {"face": "(1 1 2)", "termination": "As, with LaN at 0.43 Å beneath it as cut"}, "method": {"name": "r²SCAN on a slab", "program": "dft", "known_error": "In our r²SCAN tests, work functions were 0.2 eV too low on average and up to 0.7 (37 faces of 16 crystals), and five elements' mean surface energies within 21% of measurement; compounds' are untested."}, "notes": ["The slab has no spin, so any moment that Ni would take up at the face is left out.", "The surface stress is rough: in our test on one face of a metal, it went from 0.8 to 1.9 N/m with the mesh and the thickness.", "The cut breaks 16.0 La–La (3.78 to 3.86 Å), 9.6 La–N (2.73 to 2.74 Å), 6.4 La–As (3.20 Å), 6.4 Ni–As (2.30 Å) and 3.2 Ni–Ni (2.73 Å) bonds per nm², for the two new faces together.", "The slab is bare and stoichiometric. A learned potential (PET-OMat) chose its cut and starting positions, from which r²SCAN relaxed it. A reconstruction may have been missed, and no other thickness was tried."], "structure": {"cell": {"a": 3.858, "c": 22.185}, "sites": [["La", "2a", 0, 0, 0], ["La", "4e", 0, 0, 0.3822], ["Ni", "4d", 0, 0.5, 0.25], ["As", "4e", 0, 0, 0.1936], ["N", "2b", 0, 0, 0.5], ["N", "4e", 0, 0, 0.1086]], "relaxed_in": "r²SCAN", "starting_structure": "a guess, made by putting other elements into another crystal's structure, and relaxing or resizing it with learned potentials", "slab": {"atoms": 40, "thickness_A": 10.6, "surface_cell": {"a": 5.46, "b": 11.42, "gamma": 90.0}}}, "values": {"surface_energy_J_per_m2": 0.9, "work_function_eV": 3.06, "tensile_surface_stress_averaged_over_directions_N_per_m": 0.9, "outer_atoms_move_out_from_slab_middle_A": {"As": 0.22}}, "ground_state": {"method": "r²SCAN", "program": "dft", "energy_above_hull_meV_per_atom": 0, "magnetic_order": "none"}, "run_times": {"this_property": ["The learned potential PET-OMat, first guess at the structure, which DFT may not use (10 atoms): 8 s on 4 vCPUs (AMD EPYC).", "The learned potential PET-OMat, screening and relaxations of candidate slabs, 3 runs (at most 112 atoms): from 28 s (1 face) to 3.9 min (14 faces) on 16 vCPUs, summing to 5.6 min.", "r²SCAN relaxation in a fixed cell, 4 runs (cell with vacuum): from 10 s (10 atoms, 100 k-points, 5 steps) to 2.3 min (30 atoms, 40 k-points, 7 steps) on 16 vCPUs (Intel Xeon), summing to 6.2 min.", "r²SCAN single point, 6 runs: from 43 s (10 atoms, 1,176 k-points) to 1.8 min (30 atoms, 70 k-points, cell with vacuum) on 16 vCPUs, summing to 6.5 min.", "r²SCAN single point (10 atoms, 196 k-points, cell with vacuum): 69 s on 4 vCPUs (Intel Xeon).", "Together these used 5.0 vCPU-hours.", "These runs were for 4 cuts of its faces together."]}}